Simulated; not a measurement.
{"formula": "Y4Zr3O12", "space_group": "P-1", "property": "orbital make-up of the electronic states", "method": {"name": "r²SCAN, with Löwdin's projections of the states", "program": "our DFT code", "known_error": "In our tests on 61 crystals, our DFT code and VASP agreed within 0.05 eV on a centre and 1 point on a share nine times in ten, but another choice of orbitals often changes a share by 10 to 60% of itself, and typically moves a centre by 0.1 eV, or by 0.3 for an early metal's d and 0.7 for a metal's p."}, "notes": ["Our DFT code projects the states on free atoms' orbitals, made orthogonal by Löwdin's method, and our own script averages over energy, so counts and shares are approximate.", "A shell's centre is the mean energy of the middle 80% of its filled states, over all its element's atoms, and its marks are the means around their 10% and 90% points. Its count includes its share of the bonds, so a formally empty shell has one too.", "What a shell has below the lowest energy that is counted, as in the 2s bands of N, O and F, is left out, so its count can be short.", "Energies are from the valence-band top, and states are counted down to −12 eV. A shell may have gaps between its marks, so its centre is a mean and needn't be a level. Weight in a distant band can pull a mark far out, and the centre too.", "The shares of the highest filled and the lowest empty state are means over any states that are degenerate with them. Those within 0.3 eV can differ, since a flatter band nearby can outweigh that state.", "The rest of the states lies in shells that aren't named, such as most elements' outer s, or in no orbital, as between the atoms. Most metals' empty p shells aren't projected on, so their neighbours' counts and shares take in part of that weight.", "The d shell of Y is wide enough to take in part of the neighbours' states, so its weight in the filled states can be too high.", "The remaining notes are on the crystal's structure and ground state.", "The gap in r²SCAN is typically 20 to 30% too narrow, by our tests."], "values": {"filled_shells": {"Y 4d": {"electrons_per_atom": 1.2, "centre_eV": -2.32, "lower_mark_eV": -3.5, "upper_mark_eV": -0.8}, "Zr 4d": {"electrons_per_atom": 1.7, "centre_eV": -2.76, "lower_mark_eV": -3.6, "upper_mark_eV": -1.3}, "O 2p": {"electrons_per_atom": 4.9, "centre_eV": -1.72, "lower_mark_eV": -3.3, "upper_mark_eV": -0.3}}, "shares_within_0.3_eV_of_the_valence_band_top_percent": {"O 2p": 95, "Y 4d": 2, "Zr 4d": 1, "the rest": 2}, "shares_within_0.3_eV_of_the_conduction_band_bottom_percent": {"Zr 4d": 69, "Y 4d": 15, "O 2p": 9, "the rest": 6}, "shares_of_the_highest_filled_state_percent": {"O 2p": 96, "Y 4d": 1, "the rest": 2}, "shares_of_the_lowest_empty_state_percent": {"Zr 4d": 72, "Y 4d": 12, "O 2p": 7, "the rest": 9}}, "structure": {"cell": {"a": 6.318, "b": 6.37, "c": 6.552, "alpha": 99.88, "beta": 98.48, "gamma": 99.61}, "sites": [["Y", "2i", 0.3027, 0.1345, 0.6097], ["Y", "2i", 0.3871, 0.6996, 0.8659], ["Zr", "1a", 0, 0, 0], ["Zr", "2i", 0.1518, 0.6025, 0.3301], ["O", "2i", 0.0224, 0.6787, 0.8824], ["O", "2i", 0.0787, 0.9126, 0.3046], ["O", "2i", 0.1716, 0.4303, 0.5747], ["O", "2i", 0.3138, 0.0662, 0.9406], ["O", "2i", 0.4113, 0.8115, 0.5656], ["O", "2i", 0.4137, 0.5837, 0.1795]], "relaxed_in": "r²SCAN", "starting_structure": "a calculated one from the Materials Project"}, "ground_state": {"method": "r²SCAN", "program": "our DFT code", "energy_above_hull_meV_per_atom": 0, "magnetic_order": "none"}, "run_times": {"this_property": ["Our DFT code, r²SCAN single point with density of states (19 atoms, 4×4×4 k-mesh, 9×9×9 k-mesh for the density of states): 34 s on 16 vCPUs (AMD EPYC)."]}}